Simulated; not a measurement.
{"formula": "InAl7N8", "space_group": "Cm", "property": "a dopant's or impurity's charge states, levels and formation energy", "of": {"defect": "P on Al's site", "site": ["Al", "2a", 0.0872, 0, 0.6678]}, "series": ["Guests on Al's site in InAl7N8 (Cm)", "P on Al's site in different crystals"], "results": {"r²SCAN": {"method": {"name": "r²SCAN supercell at one k-point, searched from several starting structures in PBEsol, corrected for its size, and set against HSE06's band edges, with the energies of the states that are stable or nearly so from a larger supercell of 128 atoms", "program": "VASP 6.6.1 for the supercells and the alignment of the band edges, and our DFT code for the host's permittivities, gap in HSE06 and competing phases, with our own scripts for the search, the relaxations and the size correction", "known_error": "As it's run here, against 16 measured levels of s and p elements on a site (12 in Si or Ge), this method was 0.09 eV off on average, or 7% of the gap (34% at worst), where guessing mid-gap is 31% off. That passed our mark. It gave no value for 2 more. The tests of the method as it's run here weren't blind: the calculation, and our rules for which values count, were refined after results on those cases had been seen, though nothing was fitted to them. Formation energies were checked only for 8 interstitial 3d metals in Si, and were 0.43 eV (16%) from measured ones on average, and mostly too low.", "formation_energies": "They are VASP's, all lowered by 0.04 eV, which is our DFT code's difference from it on single points at a charge of +2, each with its own elements. That is because VASP's PAW files here are lighter."}, "values": {"host_band_gap_in_HSE06_eV": 4.53, "stable_charges": [2, 0, -2], "further_charges_may_be_stable": true, "transition_levels": [{"charges": "+2/0", "above_valence_band_eV": 3.58, "below_conduction_band_eV": 0.95}, {"charges": "0/-2", "above_valence_band_eV": 4.32, "below_conduction_band_eV": 0.21}], "formation_energy_with_fermi_level_at_valence_band_top_eV": {"+2": -3.34, "0": 3.82, "-1": 8.18, "-2": 12.47}, "formation_energy_with_fermi_level_in_mid_gap_eV": 1.19, "growth_for_these_energies": {"chemical_potentials_from_elements_at_0_K_eV": {"P": -1.29, "Al": -3.06}, "in_equilibrium_with": ["the phases into which the crystal would decompose, in its place", "elemental In", "solid InN from the Materials Project", "solid In₃P₇N₁₂ from our own calculations", "solid AlN from the Materials Project"]}}, "bader_charges": {"method": "Bader's partition of r²SCAN's density in our DFT code, on VASP's structures and spins, in units of e. They are usually much smaller than formal charges.", "by_the_cell's_charge": {"+2": {"guest": 3.42, "atom_that_it_replaces": 2.49, "nearest_neighbours": [{"element": "N", "count": 4, "mean_charge": -2.3, "in_the_perfect_crystal": -2.44}]}, "0": {"guest": 1.9, "atom_that_it_replaces": 2.49, "nearest_neighbours": [{"element": "N", "count": 3, "mean_charge": -2.25, "in_the_perfect_crystal": -2.42}]}, "−2": {"guest": 0.36, "atom_that_it_replaces": 2.49, "nearest_neighbours": [{"element": "N", "count": 2, "mean_charge": -2.29, "in_the_perfect_crystal": -2.49}]}}}, "second_code": {"method": "Our DFT code repeated the stable states in r²SCAN as single points on VASP's structures and spins, with its own PAW files and its own energies of the elements. It then searched each for a lower electronic state, with the spin free and the atoms held. The structures, the band edges, any change in a larger supercell and any hydrogen-like estimate are taken from the first calculation, so those aren't checked.", "levels_above_valence_band": {"(+2/0)": {"VASP_eV": 3.58, "dft_eV": 3.59, "difference_as_percent_of_the_gap": 0.2}, "(0/−2)": {"VASP_eV": 4.32, "dft_eV": 4.32, "difference_as_percent_of_the_gap": 0.0}}, "formation_energy_from_the_elements_in_mid_gap": {"VASP_eV": 3.0, "dft_eV": 2.96, "difference_as_percent": -1.2}, "search_by_charge": {"+2": "It found no state more than 0.05 eV lower.", "0": "It found no state more than 0.05 eV lower.", "−2": "It found no state more than 0.05 eV lower."}}}, "HSE06": {"method": {"name": "HSE06 supercell at one k-point, with the atoms relaxed from where r²SCAN left them after a search in PBEsol, and corrected for its size, with r²SCAN's changes of energy in a larger supercell of 128 atoms", "program": "Our DFT code, after the semilocal runs in VASP 6.6.1, with our own scripts for the search, the relaxations and the size correction", "known_error": "As it's run here, against 18 measured levels of s and p elements on a site (13 in Si or Ge), this method was 0.08 eV off on average, or 9% of the gap (36% at worst), and mostly too high, where guessing mid-gap is 32% off. That passed our mark. The tests of the method as it's run here weren't blind: the calculation, and our rules for which values count, were refined after results on those cases had been seen, though nothing was fitted to them."}, "values": {"host_band_gap_eV": 4.54, "stable_charges": [2, 0, -2], "transition_levels": [{"charges": "+2/0", "above_valence_band_eV": 3.55, "below_conduction_band_eV": 0.99}, {"charges": "0/-2", "above_valence_band_eV": 4.28, "below_conduction_band_eV": 0.26}]}}, "DD-RSH-CAM": {"method": {"name": "DD-RSH-CAM supercell at one k-point, with the atoms relaxed from where r²SCAN left them after a search in PBEsol, and corrected for its size, with r²SCAN's changes of energy in a larger supercell of 128 atoms", "program": "Our DFT code, after the semilocal runs in VASP 6.6.1, with our own scripts for the search, the relaxations and the size correction", "known_error": "As it's run here, against 16 measured levels of s and p elements on a site (13 in Si or Ge), this method was 0.10 eV off on average, or 10% of the gap (42% at worst), and mostly too high, where guessing mid-gap is 31% off. That passed our mark. It gave no value for 2 more. The tests of the method as it's run here weren't blind: the calculation, and our rules for which values count, were refined after results on those cases had been seen, though nothing was fitted to them."}, "values": {"host_band_gap_eV": 5.22, "stable_charges": [2, 0, -2], "transition_levels": [{"charges": "+2/0", "above_valence_band_eV": 4.11, "below_conduction_band_eV": 1.11}, {"charges": "0/-2", "above_valence_band_eV": 4.81, "below_conduction_band_eV": 0.41}]}}}, "agreement": "The functionals r²SCAN, HSE06 and DD-RSH-CAM agree that this defect can turn positive (a donor level) or negative (an acceptor level), and that it is stable at a charge of +2, 0 and −2. A level counts here however deep it is, and needn't dope the crystal. Further charges may be stable in r²SCAN. Of the levels that can be compared, (0/−2) differs most: r²SCAN, HSE06 and DD-RSH-CAM put it 95%, 94% and 92% of the way up their gaps, and differ by 3% of the gap. These results aren't independent: the hybrids start from r²SCAN's structures and spins, or from each other's, and try no other charge, and r²SCAN takes HSE06's band edges.", "formation_energy_from_the_elements_in_mid_gap": {"about": "The guest comes from its element at 0 K, and any atom that it replaces returns to its own, so no compound limits their chemical potentials. The Fermi level is in the middle of HSE06's gap, and each method has its own lowest charge there. The elements have r²SCAN's structures and magnetic orders in each method, but for weak moments and moves worth under 0.05 eV, and any change that r²SCAN found in a larger supercell is added in each. Unless it's noted otherwise, the r²SCAN and rev-vdW-DF2 values are VASP's, shifted by our DFT code's difference from it on single points in r²SCAN. The HSE06 value comes from the same code and supercells as its levels, with no dispersion forces. The rev-vdW-DF2 value comes from single points in VASP on r²SCAN's structures and spins, at each charge within 0.5 eV of the lowest in r²SCAN. HSE06's and rev-vdW-DF2's formation energies haven't been checked against measurements.", "r²SCAN": {"program": "VASP, shifted towards our DFT code", "charge": 2, "energy_eV": 2.96}, "HSE06": {"program": "our DFT code", "charge": 2, "energy_eV": 2.88, "by_charge_with_fermi_level_at_valence_band_top_eV": {"+2": -1.66, "0": 5.43, "−2": 13.98}}, "rev-vdW-DF2": {"program": "VASP, shifted towards our DFT code", "charge": 2, "energy_eV": 2.96}, "agreement": {"on_the_sign": "they agree", "spread_eV": 0.08, "spread_as_percent_of_the_mean_size": 3}}, "explaining_quantities": {"about": "These are for the first supercell, and the charges that came out stable, except those whose energy is only an estimate. Each functional relaxes from the last one's structure, and stops once it's predicted to gain under 8 meV more (16 in r²SCAN, after its first step), so distances may be a few hundredths of an Å off its own minimum, or still the last one's. One k-point can split bonds that should be equal, by as much as 6% for a soft centre in a narrow gap, and so a splitting of that size doesn't show a real distortion. A guest's move off its site may be false too. Orbitals are Kohn–Sham ones at the supercell's one k-point, which misses the band edges, and count from that functional's own valence-band top with no correction for the cell's charge, so they aren't transition levels. The nearest atoms needn't all be bonded.", "host_band_edges_on_r²SCAN's_structure_with_the_mean_potentials_aligned": {"r²SCAN": {"valence_band_top_eV": 0.0, "conduction_band_bottom_eV": 3.81}, "HSE06": {"valence_band_top_eV": -0.63, "conduction_band_bottom_eV": 3.9}}, "host_static_permittivity_in_r²SCAN_principal_values": [8.3, 8.3, 9.5], "r²SCAN": {"moments_and_shares": "within VASP's atomic spheres", "nearest_atoms_of_the_replaced_atom_Å": {"N": [1.89, 1.92, 1.92, 1.92]}, "by_charge": {"+2": {"no_atom_moved_in_this_functional": true, "nearest_atoms_Å": {"N": [1.69, 1.71, 1.71, 1.71]}, "guest_off_its_site_Å": 0.01, "largest_move_of_a_host_atom_Å": 0.22, "the_cell's_moment_μB": 0, "highest_filled_orbital": {"eV": -0.19, "percent_on_the_guest": 0}, "lowest_empty_orbital": {"eV": 4.41, "percent_on_the_guest": 4}}, "0": {"nearest_atoms_Å": {"N": [1.78, 1.78, 1.79, 2.84]}, "guest_off_its_site_Å": 0.16, "largest_move_of_a_host_atom_Å": 0.81, "the_cell's_moment_μB": 0, "highest_filled_orbital": {"eV": 1.66, "percent_on_the_guest": 30}, "lowest_empty_orbital": {"eV": 4.48, "percent_on_the_guest": 5}}, "-2": {"nearest_atoms_Å": {"N": [1.86, 1.86], "Al": [2.49, 2.49]}, "guest_off_its_site_Å": 0.69, "largest_move_of_a_host_atom_Å": 0.76, "the_cell's_moment_μB": 0, "highest_filled_orbital": {"eV": 2.74, "percent_on_the_guest": 46}, "lowest_empty_orbital": {"eV": 4.75, "percent_on_the_guest": 5}}}}, "HSE06": {"moments_and_shares": "Hirshfeld's and Voronoi's, in our DFT code", "nearest_atoms_of_the_replaced_atom_Å": {"N": [1.89, 1.92, 1.92, 1.92]}, "by_charge": {"+2": {"nearest_atoms_Å": {"N": [1.68, 1.71, 1.71, 1.71]}, "guest_off_its_site_Å": 0.01, "largest_move_of_a_host_atom_Å": 0.22, "the_cell's_moment_μB": 0, "highest_filled_orbital": {"eV": -0.22, "percent_on_the_guest": 0}, "lowest_empty_orbital": {"eV": 5.21, "percent_on_the_guest": 2}}, "0": {"nearest_atoms_Å": {"N": [1.78, 1.78, 1.78, 2.85]}, "guest_off_its_site_Å": 0.16, "largest_move_of_a_host_atom_Å": 0.82, "the_cell's_moment_μB": 0, "highest_filled_orbital": {"eV": 1.73, "percent_on_the_guest": 31}, "lowest_empty_orbital": {"eV": 5.25, "percent_on_the_guest": 5}}, "-2": {"nearest_atoms_Å": {"N": [1.85, 1.85], "Al": [2.52, 2.52]}, "guest_off_its_site_Å": 0.65, "largest_move_of_a_host_atom_Å": 0.77, "the_cell's_moment_μB": 0, "highest_filled_orbital": {"eV": 2.87, "percent_on_the_guest": 42}, "lowest_empty_orbital": {"eV": 5.54, "percent_on_the_guest": 3}}}}, "DD-RSH-CAM": {"moments_and_shares": "Hirshfeld's and Voronoi's, in our DFT code", "nearest_atoms_of_the_replaced_atom_Å": {"N": [1.89, 1.92, 1.92, 1.92]}, "by_charge": {"+2": {"nearest_atoms_Å": {"N": [1.68, 1.7, 1.7, 1.7]}, "guest_off_its_site_Å": 0.01, "largest_move_of_a_host_atom_Å": 0.23, "the_cell's_moment_μB": 0, "highest_filled_orbital": {"eV": -0.23, "percent_on_the_guest": 0}, "lowest_empty_orbital": {"eV": 5.99, "percent_on_the_guest": 2}}, "0": {"nearest_atoms_Å": {"N": [1.77, 1.77, 1.78, 2.86]}, "guest_off_its_site_Å": 0.15, "largest_move_of_a_host_atom_Å": 0.83, "the_cell's_moment_μB": 0, "highest_filled_orbital": {"eV": 1.81, "percent_on_the_guest": 33}, "lowest_empty_orbital": {"eV": 6.05, "percent_on_the_guest": 4}}, "-2": {"nearest_atoms_Å": {"N": [1.85, 1.85], "Al": [2.53, 2.53]}, "guest_off_its_site_Å": 0.66, "largest_move_of_a_host_atom_Å": 0.78, "the_cell's_moment_μB": 0, "highest_filled_orbital": {"eV": 3.01, "percent_on_the_guest": 44}, "lowest_empty_orbital": {"eV": 6.32, "percent_on_the_guest": 3}}}}}, "structure": {"host": {"relaxed_in": "r²SCAN", "relaxed_by": "our DFT code", "cell": {"a": 10.17, "b": 6.315, "c": 7.464, "beta": 132.77}, "sites": [["In", "2a", 0, 0, 0], ["Al", "2a", 0.0872, 0, 0.6678], ["Al", "2a", 0.5008, 0, 0.0076], ["Al", "2a", 0.5767, 0, 0.6676], ["Al", "4b", 0.2497, 0.2528, 0.5039], ["Al", "4b", 0.3373, 0.2498, 0.1753], ["N", "2a", 0.2086, 0, 0.0022], ["N", "2a", 0.277, 0, 0.6695], ["N", "2a", 0.6919, 0, 0.0059], ["N", "2a", 0.7506, 0, 0.6437], ["N", "4b", 0.0273, 0.2674, 0.1858], ["N", "4b", 0.439, 0.2528, 0.5054]], "starting_structure": "an ordered model of a disordered alloy, made by putting other elements into a structure from the Materials Project or the Crystallography Open Database and relaxing it with the learned potential PET-OMat"}, "defect_in_r²SCAN": {"supercell_vectors_Å": [[-5.07, 6.315, 5.478], [5.07, 6.315, -5.478], [-5.1, 6.315, -5.481]], "the_16_nearest_atoms_from_the_guest_by_charge_Å": {"+2": [["N", -0.43, 0.0, 1.63], ["N", -0.61, 1.39, -0.79], ["N", -0.61, -1.39, -0.79], ["N", 1.71, 0.0, -0.02], ["Al", 2.47, 1.63, -0.93], ["Al", 2.47, -1.63, -0.93], ["Al", 2.48, 0.0, 1.89], ["Al", -0.02, 1.54, -2.74], ["Al", -0.02, -1.54, -2.74], ["In", -2.6, 0.0, 1.81], ["Al", -2.63, 1.54, -0.89], ["Al", -2.63, -1.54, -0.89], ["Al", -0.08, 3.18, 0.03], ["Al", -0.08, -3.18, 0.03], ["Al", -0.02, 1.61, 2.75], ["Al", -0.02, -1.61, 2.75]], "0": [["N", -0.73, -1.46, -0.72], ["N", -0.73, 1.46, -0.72], ["N", -0.43, 0.0, 1.73], ["N", 2.83, 0.0, 0.19], ["Al", 0.04, -1.55, -2.57], ["Al", 0.04, 1.55, -2.57], ["Al", -0.02, -3.13, 0.13], ["Al", -0.02, 3.13, 0.13], ["Al", -2.67, -1.55, -0.77], ["Al", -2.67, 1.55, -0.77], ["Al", 2.68, 1.58, -0.76], ["Al", 2.68, -1.58, -0.76], ["In", -2.59, 0.0, 1.9], ["Al", 0.06, -1.57, 2.85], ["Al", 0.06, 1.57, 2.85], ["N", -3.36, 0.0, -0.02]], "-2": [["N", -0.89, 1.61, -0.28], ["N", -0.89, -1.61, -0.28], ["Al", -0.04, -1.48, -2.0], ["Al", -0.04, 1.48, -2.0], ["N", 2.66, 0.0, 0.75], ["N", -0.57, 0.0, 2.86], ["Al", 2.55, 1.59, -0.21], ["Al", 2.55, -1.59, -0.21], ["N", -0.74, 0.0, -3.03], ["Al", -0.15, -3.1, 0.7], ["Al", -0.15, 3.1, 0.7], ["Al", -2.78, 1.55, -0.22], ["Al", -2.78, -1.55, -0.22], ["N", 1.85, 1.71, -1.95], ["N", 1.85, -1.71, -1.95], ["N", -3.46, 0.0, 0.56]]}}}, "notes": {"on all the methods": ["Charges from +2 to −2 were calculated, in a supercell of 64 atoms whose images lie 9.8 Å apart. There, at one mean-value k-point, away from Γ, VASP relaxed 131 defect structures with PBEsol, and then, with r²SCAN, the best at each charge that the defect held. A relaxation stops, often at its first step in the second functional, once it is predicted to gain under 4 meV more in the first or 8 meV in the second (16 after its first step), and that gain is counted. One that runs out of steps may have up to 50 meV left. The size correction (after Kumagai and Oba) uses a static permittivity of 8.3 to 9.5 by axis. Of the structures in PBEsol, 40 began from random distortions on the reported site, at charges of +2, 0, −1 and −2, and two of these came to no usable end. Where PBEsol left other forms near the best there, the lowest few were relaxed in r²SCAN too. Last, nine in PBEsol began from the best structure of a nearby charge. That stage found no clearly lower state that is counted. Since the first supercell's size can decide between close structures, two more of them, at charges of −1 and −2, were relaxed in r²SCAN in a larger one too. No clearly lower state came of that. Each of three sites of Al had its own search through the charges. The numbers here are for the site Al1, on which the defect costs least in r²SCAN, to within 0.05 eV, at a charge of 0. Of the five sites that Al has, only three were calculated.", "The levels on the other sites are only for information, and are from r²SCAN's energies in the first supercell, counted from HSE06's valence-band top. On Al4 it costs 0.47 eV less in mid-gap, and has (+2/0) at 3.76 eV; (0/−1) at 4.46 eV; (−1/−2) at 4.52 eV. On Al5 it costs 0.20 eV less in mid-gap, and has (+2/0) at 3.64 eV.", "Only the nearest neighbours are listed, so longer bonds may be left out.", "An element's sites are numbered in the order in which the structure lists them.", "Every value leaves out spin–orbit coupling, which in r²SCAN hardly changes the host's gap.", "The host was relaxed with its symmetry kept. On a coarser k-mesh that both codes took, VASP's gap with the supercell's PAW files differs from our DFT code's in HSE06 by −0.011 eV (−0.2%), and in DD-RSH-CAM by −0.041 eV (−0.8%). The conduction-band bottom is set by our DFT code's gap, so depths below it from VASP's cells would change by as much against VASP's own.", "DD-RSH-CAM's share of exact exchange comes from the electronic permittivity in r²SCAN, and wasn't made self-consistent. Fitted to the screening in the random-phase approximation on r²SCAN's bands, its inverse range is 1.43 Å⁻¹.", "The search can still miss a lower structure. In 91 settled defects of a random sample, twelve further random starting structures at each charge that they held lowered the least energy at some Fermi level by over 0.1 eV in 11, in r²SCAN's first supercell. The median of those falls was 0.4 eV (17% of the gap), and the largest 1.9 eV. Counting unstable charges too, 27 of 424 states fell by over 0.1 eV. This record's values include no such further random structures.", "To scale any error here, 0.1 eV is 2.2% of this crystal's gap in HSE06. The tests and other runs of ours that the methods' notes cite mostly used earlier builds of the programs."], "on r²SCAN": ["Aligned by the mean electrostatic potential, HSE06's valence-band top lies 0.63 eV below r²SCAN's, and its conduction-band bottom 0.09 eV above r²SCAN's, whose gap is 3.81 eV with the supercell's settings. Unless it is said below, a deep level stays put while those edges move, so its depth changes by that edge's shift.", "With r²SCAN, VASP also relaxed the states that are stable or nearly so in a larger supercell, of 128 atoms whose images lie 12.0 Å apart, and corrected them likewise. That changed their energies by +0.01 eV at +2, +0.06 eV at +1, +0.02 eV at +1 with the electron trapped, +0.20 eV at 0, +0.11 eV at −1 and +0.08 eV at −2. The results include those changes, while the structures and the relaxation that follows a capture are the first cell's. Any other charge takes the change of the nearest one that was repeated without a trapped carrier. Counting from the valence-band top, the first cell alone gave (+2/0) at 3.49 eV; (0/−2) at 4.38 eV.", "The level (+2/0) takes more than one electron at once (negative U), and there the charge +1 lies 0.18 eV higher with its electron self-trapped (and its self-interaction taken out). The level (0/−2) takes more than one electron at once, but there the charge −1 lies 0.03 eV higher, so near that a negative U isn't shown.", "At a charge of +2, it has 4 N at 1.69 to 1.71 Å, where Al had 4 N at 1.89 to 1.92 Å. At a charge of 0, it has 3 N at 1.79 Å, where Al had 4 N at 1.89 to 1.92 Å (of which 1 N is now 2.84 Å away), and one N atom has moved 0.8 Å away from the defect's site. At a charge of −2, it has 2 N at 1.86 Å, where Al had 4 N at 1.89 to 1.92 Å (of which 2 N are now 2.76 to 2.92 Å away), and lies 0.7 Å off the site, and one N atom has moved 0.8 Å away from the defect's site.", "By these energies the crystal can't form from N₂ at 1000 K and 1 bar (−1.03 eV for N), so, of the growths that its competing phases allow, the one that needs the least of that gas is taken, whether or not it is the best. These energies put the crystal 45 meV per atom above its competing phases of other formulas, so it is taken as level with them, which narrows the chemical potentials' range or fixes them.", "The following capture's numbers are only for information, and aren't settled, since one of its two states is never stable. At a charge of +1 the defect can capture a hole from the valence-band top, which frees 3.76 eV. The atoms then move, by 2.0 amu^½ Å in mass-weighted distance, and give 1.87 eV to phonons, so the emission peaks at 1.89 eV. Of that relaxation, 0.25 eV is the correction for the cell's size, mostly for the ions' polarisation beyond it. The motion and its forces are only those within the cell. By the forces that set off that motion, the phonons' mean energy is 73 meV, and so the Huang–Rhys factor is 25. That makes the band 0.87 eV wide at half its height in the cold, and 0.92 eV at 300 K. The two states' parabolas cross 0.48 eV up, which is the classical barrier to capture without light. Any error in HSE06's gap passes into these energies. This capture is at the level (+2/+1), 3.76 eV above the valence-band top and 0.77 eV below the conduction-band bottom. That isn't among the levels above, since the state at a charge of +1 misses being stable by 0.18 eV where it comes nearest. In that state the electron traps itself. 29% of its orbital is on one P, with 52% in all on three N nearby. The P's 4 bonds to N, of 1.69 to 1.71 Å, lengthen by between 0.10 and 0.13 Å. The P moves 0.19 Å relative to those neighbours.", "That near the conduction-band bottom, and at so high a charge, (0/−2) may not lie in the gap at all, given the error of the correction for the cell's size.", "With the Fermi level at the valence-band top, the formation energy is 0.42 eV at a charge of +1. By these runs that charge is never stable.", "With the Fermi level less than 1.67 eV above the valence-band top its energy is below zero, so it would form until it had pushed the Fermi level back.", "HSE06 often makes so wide a gap too narrow, by a few tenths of an eV or, in the widest, by over 2 eV, so levels may lie further from one edge or both than is given, and one just inside the true gap may be missed. The edges' error also passes into the formation energies of charged states, and of those with a shallow or localised carrier.", "The chemical potentials rest on energies at 0 K in r²SCAN, by our DFT code, of the elements, the host and any competing phases, each relaxed within its symmetry and searched for lower magnetic states in small cells. Those phases were picked from lists of known and predicted crystals by earlier calculations and learned potentials' estimates, so one may have been missed. Unmeasured cells that seem to be only the host with a little of the guest weren't counted.", "The potentials depend on a compound of which our lists have no measured structure. If it isn't really so stable, the defect would usually cost less."], "on HSE06": ["Our DFT code then relaxed the perfect cell and six of the defect's structures in HSE06, on the same lattice. The perfect cell's atoms moved by up to 0.01 Å, which gained 0.01 eV, and the defect's structures were given the same moves beforehand. The valence-band top and the gap of 4.54 eV are HSE06's by our DFT code for the crystal's own cell, whose atoms were relaxed likewise, but on a k-mesh and with its symmetry kept. That widened the gap by 0.01 eV.", "At each structure's end our DFT code searched for a lower electronic state, with the net spin free. The atoms were held in that search, so it can miss a state that is lower only once they have moved. For the states that count it found none more than 0.03 eV lower.", "With r²SCAN, VASP also relaxed the states that are stable or nearly so in a larger supercell, of 128 atoms whose images lie 12.0 Å apart, and corrected them likewise. That changed their energies by +0.01 eV at +2, +0.02 eV at +1, +0.20 eV at 0, +0.11 eV at −1 and +0.08 eV at −2. HSE06 wasn't run in that cell, and its energies at those charges are given the same changes. Any other charge takes the change of the nearest one that was repeated without a trapped carrier. Where its own electron is spread and not trapped, that state takes the change of the one without it.", "As the Fermi level rises through the gap, the defect's charge goes from +2 to 0, then −2. (+2/0) lies 3.55 eV above the valence-band top and 0.99 eV below the conduction-band bottom. It takes more than one electron at once (negative U), and there the charge +1 lies 0.73 eV higher. (0/−2) lies 4.28 eV above the valence-band top and 0.26 eV below the conduction-band bottom. It takes more than one electron at once (negative U), and there the charge −1 lies 0.14 eV higher.", "Counting from the valence-band top, the study from r²SCAN's energies, in HSE06's gap of 4.53 eV on r²SCAN's structure, has (+2/0) at 3.58 eV; (0/−2) at 4.32 eV.", "At a charge of +2, it has 4 N at 1.68 to 1.71 Å, where Al had 4 N at 1.89 to 1.92 Å. At a charge of 0, it has 3 N at 1.78 Å, where Al had 4 N at 1.89 to 1.92 Å (of which 1 N is now 2.85 Å away), and one N atom has moved 0.8 Å away from the defect's site. At a charge of −2, it has 2 N at 1.85 Å, where Al had 4 N at 1.89 to 1.92 Å (of which 2 N are now 2.75 to 2.91 Å away), and lies 0.7 Å off the site, and one N atom has moved 0.8 Å away from the defect's site.", "The defect's own relaxation in HSE06 gained 0.01 eV at +2, 0.01 eV at +1, 0.00 eV at 0, 0.02 eV at −1 and 0.02 eV at −2.", "The following capture's numbers are only for information, and aren't settled, since one of its two states isn't counted as stable. At a charge of −2 the defect can capture a hole from the valence-band top, which frees 4.14 eV. The atoms then move, by 1.5 amu^½ Å in mass-weighted distance, and give 0.79 eV to phonons, so the emission peaks at 3.35 eV. Of that relaxation, 0.21 eV is the correction for the cell's size, mostly for the ions' polarisation beyond it. The motion and its forces are only those within the cell. By the forces that set off that motion, the phonons' mean energy is 71 meV, and so the Huang–Rhys factor is 11. That makes the band 0.56 eV wide at half its height in the cold, and 0.60 eV at 300 K. The two states' parabolas cross 3.5 eV up, which is the classical barrier to capture without light. Any error in HSE06's gap passes into these energies. This capture is at the level (−1/−2), 4.14 eV above the valence-band top and 0.40 eV below the conduction-band bottom. That isn't among the levels above, since the state at a charge of −1 misses being stable by 0.14 eV where it comes nearest. In that state, with one unpaired electron and 43% of the atoms' spin on one P, it has 2 N at 1.78 Å, where Al had 4 N at 1.89 to 1.92 Å (of which 2 N are now 2.57 to 2.76 Å away), and lies 0.6 Å off the site, and one N atom has moved 0.8 Å away from the defect's site.", "That near the conduction-band bottom, and at so high a charge, (0/−2) may not lie in the gap at all, given the error of the correction for the cell's size.", "HSE06 often makes so wide a gap too narrow, by a few tenths of an eV or, in the widest, by over 2 eV, so levels may lie further from one edge or both than is given, and one just inside the true gap may be missed."], "on DD-RSH-CAM": ["Our DFT code then relaxed the perfect cell and six of the defect's structures in DD-RSH-CAM, on the same lattice. The perfect cell's atoms moved by up to 0.01 Å, which gained 0.01 eV, and the defect's structures were given the same moves beforehand. The valence-band top and the gap of 5.22 eV are DD-RSH-CAM's by our DFT code for the crystal's own cell, whose atoms were relaxed likewise, but on a k-mesh and with its symmetry kept. That widened the gap by 0.01 eV. DD-RSH-CAM's share of exact exchange falls from 100% at short range to 22% at long range, which is the inverse of the crystal's electronic permittivity, and is half way between at 0.3 Å.", "At each structure's end our DFT code searched for a lower electronic state, with the net spin free. The atoms were held in that search, so it can miss a state that is lower only once they have moved. For the states that count it found none more than 0.03 eV lower.", "With r²SCAN, VASP also relaxed the states that are stable or nearly so in a larger supercell, of 128 atoms whose images lie 12.0 Å apart, and corrected them likewise. That changed their energies by +0.01 eV at +2, +0.02 eV at +1, +0.20 eV at 0, +0.11 eV at −1 and +0.08 eV at −2. DD-RSH-CAM wasn't run in that cell, and its energies at those charges are given the same changes. Any other charge takes the change of the nearest one that was repeated without a trapped carrier. Where its own electron is spread and not trapped, that state takes the change of the one without it.", "As the Fermi level rises through the gap, the defect's charge goes from +2 to 0, then −2. (+2/0) lies 4.11 eV above the valence-band top and 1.11 eV below the conduction-band bottom. It takes more than one electron at once (negative U), and there the charge +1 lies 0.75 eV higher. (0/−2) lies 4.81 eV above the valence-band top and 0.41 eV below the conduction-band bottom. It takes more than one electron at once (negative U), and there the charge −1 lies 0.13 eV higher.", "Counting from the valence-band top, the study from r²SCAN's energies, in HSE06's gap of 4.5 eV, has (+2/0) at 3.58 eV; (0/−2) at 4.32 eV. That puts (+2/0) 0.95 eV and (0/−2) 0.21 eV below HSE06's conduction-band bottom.", "At a charge of +2, it has 4 N at 1.68 to 1.70 Å, where Al had 4 N at 1.89 to 1.92 Å. At a charge of 0, it has 3 N at 1.77 Å, where Al had 4 N at 1.89 to 1.92 Å (of which 1 N is now 2.86 Å away), and one N atom has moved 0.8 Å away from the defect's site. At a charge of −2, it has 2 N at 1.85 Å, where Al had 4 N at 1.89 to 1.92 Å (of which 2 N are now 2.77 to 2.93 Å away), and lies 0.7 Å off the site, and one N atom has moved 0.8 Å away from the defect's site.", "The defect's own relaxation in DD-RSH-CAM gained 0.02 eV at +2, 0.02 eV at +1, 0.01 eV at 0, 0.03 eV at −1 and 0.03 eV at −2.", "The following capture's numbers are only for information, and aren't settled, since one of its two states isn't counted as stable. At a charge of −2 the defect can capture a hole from the valence-band top, which frees 4.67 eV. The atoms then move, by 1.4 amu^½ Å in mass-weighted distance, and give 0.81 eV to phonons, so the emission peaks at 3.86 eV. Of that relaxation, 0.21 eV is the correction for the cell's size, mostly for the ions' polarisation beyond it. The motion and its forces are only those within the cell. By the forces that set off that motion, the phonons' mean energy is 72 meV, and so the Huang–Rhys factor is 11. That makes the band 0.57 eV wide at half its height in the cold, and 0.61 eV at 300 K. The two states' parabolas cross 4.6 eV up, which is the classical barrier to capture without light. Any error in DD-RSH-CAM's gap passes into these energies. This capture is at the level (−1/−2), 4.67 eV above the valence-band top and 0.54 eV below the conduction-band bottom. That isn't among the levels above, since the state at a charge of −1 misses being stable by 0.13 eV where it comes nearest. In that state, with one unpaired electron and 44% of the atoms' spin on one P, it has 2 N at 1.77 Å, where Al had 4 N at 1.89 to 1.92 Å (of which 2 N are now 2.60 to 2.78 Å away), and lies 0.6 Å off the site, and one N atom has moved 0.8 Å away from the defect's site."]}, "run_times": ["HSE06 single point, with a search for lower states, in our DFT code, 2 runs (64 atoms): 89 to 136 s each on 8 vCPUs (AMD EPYC).", "HSE06 relaxation, with a search for lower states, in our DFT code, 7 runs (64 atoms): 68 to 592 s each on 8 vCPUs (AMD EPYC, Intel Xeon).", "HSE06 band edges of the host in our DFT code (16 atoms): 20 s on 16 vCPUs (AMD EPYC).", "HSE06 relaxation of the host's own cell in our DFT code (16 atoms): 82 s on 8 vCPUs (Intel Xeon).", "HSE06 band edges of the host in our DFT code (16 atoms): 69 s on 8 vCPUs (Intel Xeon).", "DD-RSH-CAM single point, with a search for lower states, in our DFT code, 2 runs (64 atoms): 201 to 305 s each on 8 vCPUs (AMD EPYC, Intel Xeon).", "DD-RSH-CAM relaxation, with a search for lower states, in our DFT code, 7 runs (64 atoms): 85 to 1,041 s each on 8 vCPUs (AMD EPYC, Intel Xeon).", "DD-RSH-CAM band edges of the host in our DFT code (16 atoms): 29 s on 16 vCPUs (AMD EPYC).", "DD-RSH-CAM relaxation of the host's own cell in our DFT code (16 atoms): 123 s on 8 vCPUs (Intel Xeon).", "DD-RSH-CAM band edges of the host in our DFT code (16 atoms): 55 s on 8 vCPUs (Intel Xeon).", "HSE06 single point of a reference in our DFT code, 2 runs (1 to 4 atoms): 12 to 54 s each on 8 vCPUs (AMD EPYC, Intel Xeon).", "r²SCAN single point, with a search for lower states, in our DFT code, 4 runs (64 atoms): 17 to 61 s each on 8 vCPUs (AMD EPYC, Intel Xeon).", "r²SCAN single point of a reference in our DFT code, 2 runs (1 to 4 atoms): 3 to 4 s each on 8 vCPUs (AMD EPYC)."]}